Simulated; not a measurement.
{"formula": "AgPbAsO4", "space_group": "P-1", "property": "relaxed structure and formation energy", "method": {"name": "r²SCAN", "program": "dft", "known_error": "On oxides and halides in our tests, it missed measured formation enthalpies by 0.07 eV per atom and volumes by 1% on average. Its competing phases and elements may have used any of our builds. Put on one zero, their energies agreed within 0.13 meV per atom in nine of ten, but about one magnetic run in fifty ended in another state."}, "notes": ["A learned potential took the relaxation's first steps, and DFT finished it. No distortion of lower symmetry was looked for, except any that an order of spins or orbitals brings, so the crystal may be unstable against one.", "The values with spin–orbit coupling rest on a further run, with no atom moved. All the others leave it out. In our tests on four compounds of Pb, formation energies lay 0.12 eV per atom below measured enthalpies on average without the coupling, and 0.03 below with it.", "The hull is built from a list of measured and predicted phases of these elements, in the same method. Most of those were relaxed by a learned potential and then loosely by DFT, which in a few left the potential's cell as it was.", "In our tests the cohesive energies of 22 transition metals missed by 0.4 eV per atom on average, and a compound carries its elements' errors in proportion.", "Without spin–orbit coupling, which lowers free atoms of Tl, Pb, Bi and Po, the cohesive energy is too high.", "A label such as O1 counts that element's sites, in the structure's order.", "The formation energy is relative to fcc Ag, fcc Pb, black As (not its usual form) and O₂ molecules.", "Our list of phases has no other structure of this formula, so none was compared.", "r²SCAN puts Cu's and Ag's filled d levels too high, so such a compound's gap is typically 0.8 to 1.5 eV too narrow, and can close.", "With spin–orbit coupling a gap in r²SCAN is usually too narrow, so it needn't be nearer the real one than the gap without."], "values": {"formation_energy_eV_per_atom": -1.194, "energy_above_hull_meV_per_atom": 0, "cohesive_energy_eV_per_atom": 4.04, "band_gap_eV": 2.42, "gap_is_direct": false, "least_direct_gap_eV": 2.79, "density_g_per_cm3": 7.0, "volume_Å3_per_atom": 15.39, "magnetic_order": "none", "formation_energy_with_spin_orbit_eV_per_atom": -1.146, "band_gap_with_spin_orbit_eV": 2.32, "least_direct_gap_with_spin_orbit_eV": 2.67, "dimensions_of_bonding": 3, "is_polar": false, "nearest_neighbours_Å": {"As–O": 1.69, "Ag–O": 2.18, "Pb–O": 2.36}, "neighbours": {"Ag": "4 O (2 at 2.18, 1 at 2.63 and 1 at 2.75 Å, the nearest two 171° apart) and 1 Ag at 2.97 Å [AgO₄, with angles of 78 to 171°]", "Pb": "6 O at 2.36 to 2.94 Å", "As": "4 O (1 at 1.69 and 3 at 1.70 Å) [AsO₄ tetrahedron]", "O1 and O3": "1 As at 1.69 to 1.70 Å and 2 Pb at 2.36 to 2.47 Å", "O2 and O4": "1 As at 1.70 Å, 2 Ag (1 at 2.18 and 1 at 2.63 to 2.75 Å) and 1 Pb at 2.70 to 2.94 Å"}, "shortest_distances_of_other_pairs_Å": {"Ag–Pb": 3.27, "Pb–Pb": 3.93}, "lowest_mixture_of_other_formulas": [{"formula": "Pb3(AsO4)2", "space_group": "P2_1/c", "share_of_atoms": 0.619, "formation_energy_eV_per_atom": -1.453, "structure_is_from": "the Materials Project"}, {"formula": "Ag3AsO4", "space_group": "C2/c", "share_of_atoms": 0.381, "formation_energy_eV_per_atom": -0.757, "structure_is_by_analogy": true}], "energy_above_that_mixture_meV_per_atom": -6}, "structure": {"cell": {"a": 4.852, "b": 5.839, "c": 7.992, "alpha": 92.18, "beta": 106.69, "gamma": 95.38}, "sites": [["Ag", "2i", 0.1699, 0.3021, 0.4948], ["Pb", "2i", 0.0922, 0.7646, 0.1734], ["As", "2i", 0.4123, 0.7304, 0.8113], ["O", "2i", 0.2165, 0.602, 0.9341], ["O", "2i", 0.211, 0.9082, 0.6746], ["O", "2i", 0.2822, 0.1145, 0.062], ["O", "2i", 0.4937, 0.4797, 0.309]], "relaxed_in": "r²SCAN", "before_relaxation": {"source": "a calculated one from the Open Quantum Materials Database", "space_group": "P-1", "cell": {"a": 4.874, "b": 5.757, "c": 7.915, "alpha": 95.1, "beta": 106.9, "gamma": 94.7}, "sites": [["Ag", "2i", 0.169, 0.2999, 0.4885], ["Pb", "2i", 0.0995, 0.7776, 0.1863], ["As", "2i", 0.4191, 0.7259, 0.8156], ["O", "2i", 0.2144, 0.5941, 0.9323], ["O", "2i", 0.2271, 0.9078, 0.6728], ["O", "2i", 0.2743, 0.1081, 0.0516], ["O", "2i", 0.4762, 0.4922, 0.3106]]}}, "notes_on_the_results": {"notes": ["Through its 4 O, Ag shares edges with 2 Ag, and corners with 4 Pb and 4 As. Through its 6 O, Pb shares edges with 2 Pb, and corners with 4 Ag and 6 As. Through its 4 O, As shares corners with 4 Ag and 6 Pb.", "The relaxed crystal is itself among the listed phases, one from OQMD.", "No moments survive from a start with parallel spins.", "The band gap is indirect, from a point near k = (0.43, −0.52, 0.29) to the zone-boundary point k = (0, 0.5, −0.5). The least direct gap lies at a point near k = (0.12, 0.41, −0.59). Here k is in the reciprocal axes of the conventional cell."]}, "run_times": {"relaxation_and_ground_state": ["The learned potential PET-MAD, first guess at the structure, which DFT may not use (14 atoms): 18 s on 4 vCPUs (Intel Xeon).", "r²SCAN single point, 2 runs (14 atoms): 8 s (60 k-points, spin-polarised) and 16 s (192 k-points) on 16 vCPUs (Intel Xeon).", "r²SCAN single point (14 atoms, 32 k-points): 8 s on 4 vCPUs (Intel Xeon).", "r²SCAN relaxation (14 atoms, 60 k-points, 6 steps): 11 s on 16 vCPUs (Intel Xeon).", "r²SCAN single point with band energies, 2 runs (14 atoms, 60 k-points): 5 s (bands at 175 k-points) and 13 s (bands at 81 k-points) on 16 vCPUs.", "r²SCAN single point with band energies (14 atoms, 60 k-points, bands at 30 k-points): 25 s on 4 vCPUs (Intel Xeon).", "r²SCAN+SOC single point with band energies, 2 runs (14 atoms, 32 k-points): 9 s (bands at 13 k-points) and 9 s (with a search for the band edges over many further k-points) on 16 vCPUs (Intel Xeon).", "Together these used 22 vCPU-minutes."]}}